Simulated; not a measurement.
{"formula": "CaS", "space_group": "Fm-3m", "property": "point defect", "of": {"defect": "O on S's site"}, "method": {"name": "DD-RSH-CAM supercell at one k-point, with the atoms held where r²SCAN left them after a search in PBEsol, and corrected for its size", "program": "VASP 6.6.1, with our DFT code for the band gap and the permittivities, and pydefect 0.10.1 for the correction", "known_error": "This sort of defect wasn't checked systematically, but donors' levels deeper than 0.1 eV were 0.4 eV from measured ones on average, and anion vacancies' 0.2 eV."}, "notes": ["The remaining notes are on the crystal's structure and ground state.", "The gap in r²SCAN is typically 20 to 30% too narrow, by our tests."], "caution": "Some of these results are doubtful; see the notes after them.", "values": {"host_band_gap_eV": 4.23, "stable_charges": [2, 0], "further_charges_may_be_stable": true, "transition_levels": [{"charges": "+2/0", "above_valence_band_eV": 0.62, "below_conduction_band_eV": 3.6}]}, "structure": {"cell": {"a": 5.696}, "sites": [["Ca", "4a", 0, 0, 0], ["S", "4b", 0.5, 0.5, 0.5]], "relaxed_in": "r²SCAN", "starting_structure": "a measured one from the Crystallography Open Database"}, "ground_state": {"method": "r²SCAN", "program": "our DFT code", "energy_above_hull_meV_per_atom": 0, "magnetic_order": "none"}, "notes_on_the_results": {"notes": ["Charges from +2 to −2 were calculated, in a supercell of 54 atoms whose images lie 12.1 Å apart. There, at one mean-value k-point, away from Γ, VASP relaxed 18 defect structures with PBEsol, and then, with r²SCAN, the best at each charge that the defect held. A relaxation stops, often at its first step in the second functional, once it is predicted to gain under 4 meV more in the first or 8 meV in the second, and that gain is counted. One that runs out of steps may have up to 50 meV left. The size correction (after Kumagai and Oba) uses a static permittivity of 10.8.", "VASP then ran DD-RSH-CAM on two of the defect's structures and on the perfect cell, with the atoms held. Those are the states that were stable in r²SCAN or might become so, and the hybrid hasn't tested any other charge. The valence-band top is the perfect cell's highest level, moved by r²SCAN's step from its k-point to the true top, and the gap of 4.2 eV is DD-RSH-CAM's by our DFT code. DD-RSH-CAM's share of exact exchange falls from 100% at short range to 22% at long range, which is the inverse of the crystal's electronic permittivity, and is half way between at 0.4 Å.", "As the Fermi level rises through the gap, the defect's charge goes from +2 to 0. (+2/0) lies 0.62 eV above the valence-band top and 3.60 eV below the conduction-band bottom. It takes more than one electron at once, and there the charge +1 lies at most 0.62 eV higher (which is what a free hole adds to the charge of 0), so the size of any negative U isn't known. No negative state was found to be stable in the gap.", "Counting from the valence-band top, the study from r²SCAN's energies, in HSE06's gap of 3.4 eV, has no level in the gap.", "At a charge of 0, it has 6 Ca at 2.41 to 2.98 Å, where S had 6 Ca at 2.85 Å, and lies 0.3 Å off the site. At a charge of +2, it has 1 S at 1.70 Å and 2 Ca at 2.23 Å, where S had 6 Ca at 2.85 Å (of which 4 Ca are now 3.63 to 4.88 Å away), and lies 2.2 Å off the site.", "At a charge of +2, DD-RSH-CAM leaves a force of 1.0 eV/Å, net of any in the perfect cell, on an atom, so that state might gain up to some tenths of an eV by relaxing.", "At a charge of +2 it has moved so far that it is really an interstitial beside a vacancy. An electron that might trap itself beside it wasn't sought. Only the nearest neighbours are listed, so longer bonds may be left out."]}, "run_times": {"this_property": ["Our DFT code, r²SCAN DFPT permittivity and Born charges with their ground state (2 atoms, 6×6×6 k-mesh, further k-points of its own for the field's response): 7 s on 4 vCPUs (AMD EPYC).", "Our DFT code, RPA@r²SCAN dielectric matrix at one q-point with its ground state (2 atoms, 2×2×2 k-mesh, 415 empty bands, 150 eV screening cutoff): 2 s on 4 vCPUs (AMD EPYC).", "Our DFT code, DD-RSH-CAM single point (2 atoms, 6×6×6 k-mesh): 5 s on 16 vCPUs (AMD EPYC).", "Our DFT code, r²SCAN single point (2 atoms, 6×6×6 k-mesh): 4 s on 4 vCPUs (AMD EPYC).", "Our DFT code, HSE06 single point (2 atoms, 6×6×6 k-mesh): 4 s on 16 vCPUs (AMD EPYC).", "Our DFT code, r²SCAN single point with band energies (2 atoms, 7×7×7 k-mesh, bands at 4 k-points): 4 s on 4 vCPUs (AMD EPYC).", "Our DFT code, r²SCAN DFPT Γ-point phonons, permittivity and Born charges with their ground state (2 atoms, 6×6×6 k-mesh, further k-points of its own for the field's response): 8 s on 4 vCPUs (AMD EPYC).", "pydefect, finite-size charge corrections, 25 runs: 1 to 4 s each on 4 vCPUs, summing to 63 s.", "Its runs, timed or not, include those on the perfect crystal, and the semilocal search for the defect's structures."]}}